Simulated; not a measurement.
{"formula": "BeSiSb2", "space_group": "I-42d", "property": "Bader charges", "method": {"name": "r²SCAN+rVV10, with Bader's analysis of the density", "program": "our DFT code", "known_error": "In our tests on over 100 crystals, our DFT code's and VASP's mean charges of an element differed by 0.01 e in the median, and by about 0.3 e at most, in perchlorates, where our DFT code's match a calculation with all the electrons."}, "notes": ["A Bader charge is not an oxidation state: in a salt it's usually smaller, and in an alloy it also counts how the atoms share the space.", "Our own script averages the atoms' charges, and gives any maximum of the density on a bond between two like atoms of a non-metal or metalloid to those atoms.", "The values leave out spin–orbit coupling.", "The remaining notes are on the crystal's structure and ground state.", "Without spin–orbit coupling, a narrow gap in r²SCAN+rVV10 of a compound of Sb, Te, Hg or Tl can be too wide as well as too narrow.", "With spin–orbit coupling a gap in r²SCAN+rVV10 is usually too narrow, so it needn't be nearer the real one than the gap without."], "structure": {"cell": {"a": 5.795, "c": 11.588}, "sites": [["Be", "4a", 0, 0, 0], ["Si", "4b", 0, 0, 0.5], ["Sb", "8d", 0.2283, 0.25, 0.125]], "relaxed_in": "r²SCAN+rVV10", "starting_structure": "a calculated one from the Alexandria database"}, "values": {"mean_charges_e": {"Be": 1.46, "Si": 0.15, "Sb": -0.81}, "mean_basin_volumes_Å3": {"Be": 3.5, "Si": 21.4, "Sb": 36.2}}, "ground_state": {"method": "r²SCAN+rVV10", "program": "our DFT code", "energy_above_hull_meV_per_atom": 39, "magnetic_order": "none"}, "run_times": {"this_property": ["Our DFT code, r²SCAN+rVV10 single point with Bader charges (8 atoms, 200 k-points): 18 s on 4 vCPUs (AMD EPYC)."]}}